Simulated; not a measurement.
{"formula": "Tl2PbPuF8", "space_group": "Pmmm", "property": "effective masses", "method": {"name": "r²SCAN without spin–orbit coupling or phonons, as the bare bands' conductivity masses, averaged over each edge's carriers at 300 K", "program": "The DFT code and BoltzTraP2 26.3.1"}, "notes": ["A carrier's mass is the harmonic mean over directions.", "The distance to the next band is the least at one k-point, among the states within 0.1 eV of the edge.", "The moments are held in their order, which a real crystal may have lost at 300 K. Another order, even of nearly the same energy, can halve or double a heavy mass.", "Values are capped at 50 mₑ. A heavier mass is only rough, and the interpolation's noise can make it far too light.", "In reality an actinide's 5f bands are much changed by spin–orbit coupling and by correlation, which are left out, so the figures for any edge that is made of them are only a rough guide.", "The remaining notes are on the crystal's structure and ground state.", "A partly filled 5f shell has several states in r²SCAN, and a calculation can end in one that is up to 0.1 eV per atom above the lowest, with another gap and another ranking of the magnetic orders.", "r²SCAN puts the filled 5f levels of plutonium too high and the empty ones too low, so the real gap may be much wider than r²SCAN's, as it was by 1.5 to 2 eV in our tests of three dioxides.", "r²SCAN can choose the wrong magnetic order, or give one to a crystal that really has none."], "caution": "Some of these results are doubtful; see the notes after them.", "values": {"electron_mass_mₑ": "over 50", "electron_masses_by_direction_mₑ": {"along b": "over 50", "along a": "over 50", "along c": "over 50"}, "electron_density_of_states_mass_mₑ": 30, "effective_density_of_conduction_states_at_300_K_per_cm3": 4.1e+21, "distance_to_the_next_conduction_band_of_its_spin_eV": 0.0, "hole_mass_mₑ": 6.4, "hole_masses_by_direction_mₑ": {"along b": 3.2, "along a": 8.1, "along c": 33}, "hole_density_of_states_mass_mₑ": 5.8, "effective_density_of_valence_states_at_300_K_per_cm3": 3.5e+20, "distance_to_the_next_valence_band_of_its_spin_eV": 0.01}, "structure": {"cell": {"a": 3.996, "b": 6.602, "c": 8.246}, "sites": [["Tl", "2q", 0, 0, 0.2419], ["Pb", "1f", 0.5, 0.5, 0], ["Pu", "1h", 0.5, 0.5, 0.5], ["F", "2m", 0, 0.2705, 0], ["F", "2n", 0, 0.3159, 0.5], ["F", "4v", 0.5, 0.3038, 0.2833]], "relaxed_in": "r²SCAN", "starting_structure": "a calculated one from the Alexandria database"}, "ground_state": {"method": "r²SCAN", "program": "dft", "energy_above_hull_meV_per_atom": 25, "magnetic_order": "antiferromagnetic"}, "notes_on_the_results": {"notes": ["Electrons: 100 mₑ along b, 230 along a and 3100 along c, with a harmonic mean of 210. Their density-of-states mass, with all bands and valleys, is 29.9 mₑ. At the edge's own wavevector, the next band of its spin lies 0.06 eV higher. Among the states within 0.1 eV of the edge, that vertical distance falls to zero.", "The gap of these bands, 1.46 eV, is well under HSE06's, 2.73, so their edges may be other states than the real ones, or have other shapes.", "The magnetic cell is twice as large as the crystal's primitive cell. That folds the bands, so the next band can be the same one, brought from another wavevector.", "The remaining notes are on the crystal's structure and ground state.", "The ground state's moments on plutonium are the spins alone, without the orbital moments that spin–orbit coupling brings. The real moments on plutonium, and their order, may be quite different, or they may vanish."], "on_the_method": {"known_error": "We have no test on magnets or on bands as narrow as its electrons' and holes', whose masses depend strongly on the functional, and whose real carriers often hop as small polarons."}}, "run_times": {"this_property": ["r²SCAN single point with band energies, 5 runs (24 atoms, 120 k-points, spin-polarised): from 47 s (bands at 30 k-points) to 3.4 min (bands at 320 k-points) on 16 vCPUs (Intel Xeon), summing to 9.9 min.", "BoltzTraP2, band interpolation and Boltzmann transport (24 atoms, 16 bands, 197 irreducible k-points): 4 s on 4 vCPUs (AMD EPYC).", "Together these used 2.7 vCPU-hours."]}}